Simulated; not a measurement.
{"formula": "Ca8As5At", "space_group": "I-4", "property": "electric field gradients and quadrupole couplings", "method": {"name": "r²SCAN+rVV10", "program": "dft", "known_error": "In our tests on 74 crystals, 83 quadrupole couplings of various elements lay typically 10% from the measured ones, and within 25% four times in five, though small ones can be far off."}, "notes": ["The gradients are for atoms at rest. Vzz is the tensor's principal value of largest size. A coupling is the size of eQVzz/h, for the isotope's tabulated quadrupole moment Q (Stone, IAEA, INDC(NDS)-0833, 2021). A site's number counts its element's sites in the structure's order.", "Spin–orbit coupling is left out, which can move the gradients at and beside At. In our tests it moved some heavy elements' by next to nothing, and Bi's in Bi₂Se₃ by over half.", "We haven't compared a gradient at At with measurement, so the known error doesn't cover it.", "The remaining notes are on the crystal's structure and ground state.", "Nearly all the compounds of At from which the hull is built are copies of like elements' compounds, so a missing competing phase is likelier than usual.", "Spin–orbit coupling, left out unless a result names it, is strong in At. In our r²SCAN tests it raised four astatides' formation energies by 0.2 eV per At atom, lowered KAtF₄'s by as much, and narrowed the astatides' gaps by up to 0.9 eV.", "The gap in r²SCAN+rVV10 is typically 20 to 30% too narrow, by our tests.", "With spin–orbit coupling a gap in r²SCAN+rVV10 is usually too narrow, so it needn't be nearer the real one than the gap without."], "caution": "Some of these results are doubtful; see the notes after them.", "structure": {"cell": {"a": 9.082, "c": 8.954}, "sites": [["Ca", "8g", 0.0687, 0.3071, 0.929], ["Ca", "8g", 0.0791, 0.1589, 0.3089], ["As", "2a", 0, 0, 0], ["As", "8g", 0.1348, 0.2473, 0.6192], ["At", "2c", 0, 0.5, 0.25]], "relaxed_in": "r²SCAN+rVV10", "starting_structure": "a guess, made by putting other elements into another crystal's structure, with its cell estimated from like compounds, by learned potentials and a fit to DFT's volumes"}, "values": {"sites": {"Ca1": {"Vzz_1e21_V_per_m2": 1.21, "asymmetry": 0.24, "isotope": "43Ca", "quadrupole_coupling_size_MHz": 1.19, "highest_NQR_line_MHz": 0.254}, "Ca2": {"Vzz_1e21_V_per_m2": 2.58, "asymmetry": 0.64, "isotope": "43Ca", "quadrupole_coupling_size_MHz": 2.55, "highest_NQR_line_MHz": 0.522}, "As1": {"Vzz_1e21_V_per_m2": 6.1, "asymmetry": 0.0, "Vzz_axis": "along c", "isotope": "75As", "quadrupole_coupling_size_MHz": 45.8, "highest_NQR_line_MHz": 22.9}, "As2": {"Vzz_1e21_V_per_m2": 4.96, "asymmetry": 0.84, "Vzz_axis": "at 83° to its shortest bond (to Ca)", "isotope": "75As", "quadrupole_coupling_size_MHz": 37.3, "highest_NQR_line_MHz": 20.8}, "At": {"Vzz_1e21_V_per_m2": 5.61, "asymmetry": 0.0}}}, "ground_state": {"method": "r²SCAN+rVV10", "program": "dft", "energy_above_hull_meV_per_atom": 13, "magnetic_order": "none"}, "notes_on_the_results": {"notes": ["By Löwdin's projections, As1's p orbital along the axis of Vzz holds 1.39 electrons, and the two across it 1.45 each on average; As2's p orbital along the axis of Vzz holds 1.42 electrons, and the two across it 1.44 each on average. These counts move charge from anions to cations, so they compare only between sites with like neighbours, and to about 0.03 electron. In our tests an imbalance of under 0.2 electron followed the gradient poorly.", "Where the asymmetry is near 1, Vzz's sign and axis say little."]}, "run_times": {"this_property": ["r²SCAN+rVV10 single point with electric field gradients (14 atoms, 96 k-points): 61 s on 4 vCPUs (Intel Xeon).", "r²SCAN+rVV10 single point (14 atoms, 96 k-points): 66 s on 4 vCPUs (Intel Xeon).", "Together these used 8.5 vCPU-minutes."]}}